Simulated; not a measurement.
{"formula": "LiNbO3", "space_group": "R3c", "property": "orbital make-up of the electronic states", "method": {"name": "r²SCAN, with Löwdin's projections of the states", "program": "our DFT code", "known_error": "In our tests on 61 crystals, our DFT code and VASP agreed within 0.05 eV on a centre and 1 point on a share nine times in ten, but another choice of orbitals often changes a share by 10 to 60% of itself, and typically moves a centre by 0.1 eV, or by 0.3 for an early metal's d and 0.7 for a metal's p."}, "notes": ["Our DFT code projects the states on free atoms' orbitals, made orthogonal by Löwdin's method, and our own script averages over energy, so counts and shares are approximate.", "A shell's centre is the mean energy of the middle 80% of its filled states, over all its element's atoms, and its marks are the means around their 10% and 90% points. Its count includes its share of the bonds, so a formally empty shell has one too.", "What a shell has below the lowest energy that is counted, as in the 2s bands of N, O and F, is left out, so its count can be short.", "Energies are from the valence-band top, and states are counted down to −12 eV. A shell may have gaps between its marks, so its centre is a mean and needn't be a level. Weight in a distant band can pull a mark far out, and the centre too.", "The shares of the highest filled and the lowest empty state are means over any states that are degenerate with them. Those within 0.3 eV can differ, since a flatter band nearby can outweigh that state.", "The rest of the states lies in shells that aren't named, such as most elements' outer s, or in no orbital, as between the atoms. Most metals' empty p shells aren't projected on, so their neighbours' counts and shares take in part of that weight.", "The remaining notes are on the crystal's structure and ground state.", "In a wide-gap oxide of Ti, V, Nb, Ta, Mo or W, the gap in r²SCAN is typically 0 to 15% below the measured edge of absorption, by our tests."], "structure": {"cell": {"a": 5.138, "c": 13.885}, "sites": [["Li", "6a", 0, 0, 0], ["Nb", "6a", 0, 0, 0.218], ["O", "18b", 0.0448, 0.3436, 0.281]], "relaxed_in": "r²SCAN", "starting_structure": "a measured one from the Crystallography Open Database"}, "values": {"filled_shells": {"Nb 4d": {"electrons_per_atom": 2.5, "centre_eV": -3.25, "lower_mark_eV": -4.5, "upper_mark_eV": -1.3}, "O 2p": {"electrons_per_atom": 4.9, "centre_eV": -1.82, "lower_mark_eV": -4.1, "upper_mark_eV": -0.3}}, "shares_within_0.3_eV_of_the_valence_band_top_percent": {"O 2p": 97, "Nb 4d": 1, "the rest": 2}, "shares_within_0.3_eV_of_the_conduction_band_bottom_percent": {"Nb 4d": 81, "O 2p": 15, "the rest": 4}, "shares_of_the_highest_filled_state_percent": {"O 2p": 99, "the rest": 1}, "shares_of_the_lowest_empty_state_percent": {"Nb 4d": 83, "O 2p": 12, "the rest": 5}}, "ground_state": {"method": "r²SCAN", "program": "our DFT code", "energy_above_hull_meV_per_atom": 0, "magnetic_order": "none"}, "run_times": {"this_property": ["Our DFT code, r²SCAN single point with density of states (10 atoms, 6×6×6 k-mesh, 13×13×13 k-mesh for the density of states): 15 s on 16 vCPUs (AMD EPYC)."]}}